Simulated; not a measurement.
{"formula": "Au7In2Ga2", "space_group": "C2/m", "property": "electric field gradients and quadrupole couplings", "method": {"name": "r²SCAN", "program": "dft", "known_error": "These runs use's own PAW data, which differ from the ground state's."}, "notes": ["The gradients are for atoms at rest. Vzz is the tensor's principal value of largest size. A coupling is the size of eQVzz/h, for the isotope's tabulated quadrupole moment Q (Stone, IAEA, INDC(NDS)-0833, 2021). A site's number counts its element's sites in the structure's order.", "Spin–orbit coupling is left out, which can move the gradients at and beside Au and In. In our tests it moved some heavy elements' by next to nothing, and Bi's in Bi₂Se₃ by over half."], "caution": "Some of these results are doubtful; see the notes after them.", "values": {"sites": {"Au1": {"Vzz_1e21_V_per_m2": 17.1, "asymmetry": 0.35, "Vzz_axis": "at 85° to its shortest bond (to Au)", "isotope": "197Au", "quadrupole_coupling_size_MHz": 226, "highest_NQR_line_MHz": 115}, "Au2": {"Vzz_1e21_V_per_m2": 20.8, "asymmetry": 0.36, "Vzz_axis": "towards a neighbouring Ga", "isotope": "197Au", "quadrupole_coupling_size_MHz": 275, "highest_NQR_line_MHz": 140}, "Au3": {"Vzz_1e21_V_per_m2": 18.6, "asymmetry": 0.2, "Vzz_axis": "at 72° to its shortest bond (to Ga)", "isotope": "197Au", "quadrupole_coupling_size_MHz": 246, "highest_NQR_line_MHz": 124}, "In": {"Vzz_1e21_V_per_m2": 11.1, "asymmetry": 0.65, "isotope": "115In", "quadrupole_coupling_size_MHz": 208, "highest_NQR_line_MHz": 33.4}, "Ga": {"Vzz_1e21_V_per_m2": 9.58, "asymmetry": 0.06, "isotope": "69Ga", "quadrupole_coupling_size_MHz": 39.6, "highest_NQR_line_MHz": 19.8}}}, "structure": {"cell": {"a": 12.432, "b": 8.882, "c": 4.16, "beta": 107.05}, "sites": [["Au", "2a", 0, 0, 0], ["Au", "4i", 0.4145, 0, 0.6596], ["Au", "8j", 0.1697, 0.2198, 0.1697], ["In", "4h", 0, 0.2193, 0.5], ["Ga", "4i", 0.2836, 0, 0.0374]], "relaxed_in": "r²SCAN", "starting_structure": "a calculated one from the Alexandria database"}, "ground_state": {"method": "r²SCAN", "program": "dft", "energy_above_hull_meV_per_atom": 15, "magnetic_order": "none"}, "notes_on_the_results": {"notes": ["By Löwdin's projections in the DFT code, Au1's d orbitals hold 9.67 electrons, and dxy + dx²−y² − (dxz + dyz)/2 − dz² is 0.00, with z along the axis of Vzz; Au2's d orbitals hold 9.64 electrons, and dxy + dx²−y² − (dxz + dyz)/2 − dz² is −0.01, with z along the axis of Vzz; Au3's d orbitals hold 9.67 electrons, and dxy + dx²−y² − (dxz + dyz)/2 − dz² is −0.05, with z along the axis of Vzz. These counts move charge from anions to cations, so they compare only between sites with like neighbours, and to about 0.03 electron. A positive imbalance makes Vzz more positive, but uneven p orbitals, which aren't counted, often outweigh it.", "The gradient at Au1, Au2 and Au3 is less sure than the known error says. Those of linear gold(I) were 11 to 38% too small, and those of square-planar gold(III) up to 1.9 mm/s off, most of all where the measured one is near zero.", "At In and Ga, a coarser mesh of k-points may change the gradient by up to a quarter, or by 0.04 × 10²¹ V/m² where it is small."]}, "run_times": {"this_property": ["r²SCAN single point with electric field gradients (11 atoms, 960 k-points): 22 s on 16 vCPUs (Intel Xeon).", "r²SCAN single point with electric field gradients on a coarser k-mesh as a check (11 atoms, 432 k-points): 1.9 min on 4 vCPUs (Intel Xeon).", "r²SCAN single point (11 atoms, 448 k-points): 23 s on 16 vCPUs (AMD EPYC).", "Together these used 20 vCPU-minutes."]}}